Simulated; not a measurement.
{"formula": "MgAu2HF11", "space_group": "P2_1/c", "property": "point defect", "of": {"defect": "H vacancy"}, "method": {"name": "r²SCAN+rVV10 supercell at one k-point, searched from several starting structures in PBEsol, corrected for its size, and set against HSE06's band edges", "program": "VASP 6.6.1, with our DFT code for the band edges and the permittivity, and pydefect 0.10.1 for the correction"}, "notes": ["The remaining notes are on the crystal's structure and ground state.", "In our tests on compounds of Rh, Ir, Pd, Pt or Au with oxygen or a halogen, the gap in r²SCAN+rVV10 was typically 30 to 50% narrower than HSE06's, which may itself be too wide.", "With spin–orbit coupling a gap in r²SCAN+rVV10 is usually too narrow, so it needn't be nearer the real one than the gap without."], "caution": "Some of these results are doubtful; see the notes after them.", "values": {"stable_charges": null, "transition_levels": null, "formation_energy_with_fermi_level_at_valence_band_top_eV": null, "formation_energy_with_fermi_level_in_mid_gap_eV": null}, "structure": {"cell": {"a": 5.28, "b": 15.342, "c": 10.131, "beta": 90.61}, "sites": [["Mg", "4e", 0.0271, 0.2319, 0.1062], ["Au", "4e", 0.2695, 0.0228, 0.2447], ["Au", "4e", 0.4737, 0.7178, 0.6426], ["H", "4e", 0.0157, 0.5916, 0.9288], ["F", "4e", -0.0216, 0.1499, 0.5317], ["F", "4e", 0.0075, 0.5072, 0.8699], ["F", "4e", 0.0437, 0.11, 0.1716], ["F", "4e", 0.1577, 0.7399, 0.7306], ["F", "4e", 0.1334, 0.562, 0.6268], ["F", "4e", 0.2144, 0.1948, 0.9479], ["F", "4e", 0.2959, 0.702, 0.4779], ["F", "4e", 0.3445, 0.2326, 0.6921], ["F", "4e", 0.407, 0.1076, 0.3642], ["F", "4e", 0.4789, 0.5523, 0.3777], ["F", "4e", 0.4794, 0.5648, 0.8179]], "relaxed_in": "r²SCAN+rVV10", "starting_structure": "a calculated one from the Materials Project"}, "ground_state": {"method": "r²SCAN+rVV10", "program": "our DFT code", "energy_above_hull_meV_per_atom": 5, "magnetic_order": "none"}, "notes_on_the_results": {"notes": ["Charges from +3 to −1 were calculated, in a supercell of 120 atoms whose images lie 10.6 Å apart. There, at one mean-value k-point, away from Γ, VASP relaxed nine defect structures with PBEsol, and then, with r²SCAN+rVV10, the best at each charge that the defect held. A relaxation stops, often at its first step in the second functional, once it is predicted to gain under 4 meV more in the first or 8 meV in the second, and that gain is counted. One that runs out of steps may have up to 50 meV left. The size correction (after Kumagai and Oba) uses a static permittivity taken as 3.8 to 4.5 by axis. In our DFT code's perturbation theory with r²SCAN a polar vibration is too near zero in frequency to fix the permittivity, and that vibration is taken as real and very soft.", "The band edges are HSE06's, by our DFT code, 4.1 eV apart. Aligned by the mean electrostatic potential, HSE06's valence-band top lies 1.13 eV below r²SCAN+rVV10's, and its conduction-band bottom 0.55 eV above r²SCAN+rVV10's, whose gap is 2.38 eV with the supercell's settings. These values leave out spin–orbit coupling, which narrows the ground state's gap by 0.12 eV. Unless it is said below, a deep level stays put while those edges move, so its depth changes by that edge's shift.", "The defect's levels aren't settled, since at a charge of −1 a run didn't finish or didn't settle.", "The study goes on without counting those runs of the defect, so none of the numbers below is settled. That leaves no calculated state at a charge of −1, though one there may be stable. It may lie far lower, so any formation energy below may be far too high, and any charge beyond those that were calculated is a guess. As the Fermi level rises through the gap, the defect's charge goes from +1 to 0. (+1/0) lies 0.32 eV above the valence-band top and 3.75 eV below the conduction-band bottom. A missing state could only deepen the donor level.", "At a charge of +1, its nearest F (at first 0.98 Å away) moves about 0.05 Å outwards. At a charge of 0, with one unpaired electron and 90% of the atoms' spin on two F, its nearest F (at first 0.98 Å away) moves about 0.05 Å inwards.", "Formation energy, not settled: 1.42 eV with the Fermi level in mid-gap (1.10 eV at the valence-band top and 1.42 eV at the conduction-band bottom), with a chemical potential, counted from the element at 0 K, of −2.62 eV for H, in equilibrium with solid HF from our own calculations, solid MgAu₂F₁₂ (structure by analogy) and solid MgAu₂F₈ from the Materials Project. By these energies the crystal can't form from F₂ and H₂ at 1000 K and 1 bar (−1.09 eV for F and −0.71 eV for H), so, of the growths that its competing phases allow, the one that needs the least of those gases is taken, whether or not it is the best. These energies put the crystal 5 meV per atom above its competing phases of other formulas, which is within the functional's error, so it is taken as level with them, which narrows the chemical potentials' range or fixes them.", "At a charge of +1 the defect can capture an electron from the conduction-band bottom, which frees 3.75 eV. Its luminescence isn't settled, since its levels aren't, so these numbers are only for information. The atoms then move, by 3.3 amu^½ Å in mass-weighted distance, and give 0.33 eV to phonons, so the emission peaks at 3.41 eV. Of that relaxation, 0.14 eV is the correction for the cell's size, mostly for the ions' polarisation beyond it. The motion and its forces are only those within the cell. By the forces that set off that motion, the phonons' mean energy is 33 meV, and so the Huang–Rhys factor is 9.9. That makes the band 0.25 eV wide at half its height in the cold, and 0.33 eV at 300 K. The two states' parabolas cross 8.8 eV up, which is the classical barrier to capture without light. Any error in HSE06's gap passes into these energies.", "At a charge of −1 at least one starting structure didn't settle, or rearranged the whole cell, and is left out. (+1/0) lies inside r²SCAN+rVV10's own valence band, and is in the gap only if it really stays put while that edge moves to HSE06's.", "The remaining notes are on the crystal's structure and ground state.", "The ground state's band edges weren't searched for again with spin–orbit coupling, so its gap with that may be too wide."], "on_the_method": {"known_error": "This sort of defect wasn't checked systematically, but donors' levels deeper than 0.1 eV were 0.4 eV from measured ones on average, and anion vacancies' 0.6 eV; formation energies were 0.5 eV off for Schottky and Frenkel pairs, nearly all in halides, and a like calculation of neutral oxygen vacancies was 0.8 eV off."}}, "run_times": {"this_property": ["Our DFT code, r²SCAN single point, 2 runs (60 atoms): 14 s (12 k-points) and 25 s (48 k-points) on 16 vCPUs (AMD EPYC).", "Our DFT code, r²SCAN single point with band energies, 3 runs (60 atoms): from 19 s (24 k-points, bands at 4 k-points) to 38 s (12 k-points, bands at 48 k-points) on 16 vCPUs (AMD EPYC), summing to 90 s.", "Our DFT code, HSE06 single point with band energies (60 atoms, 12 k-points, bands at 1 k-point): 5.6 min on 32 vCPUs (AMD EPYC).", "Our DFT code, r²SCAN DFPT Γ-point phonons, permittivity and Born charges with their ground state (60 atoms, 20 k-points, further k-points of its own for the field's response): 9.1 min on 16 vCPUs (AMD EPYC).", "pydefect, finite-size charge corrections, 9 runs: 2 to 4 s each on 4 vCPUs, summing to 21 s.", "Its runs, timed or not, include those on the perfect crystal, and any on an element, but not those behind its hull of competing phases."]}}